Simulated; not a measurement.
{"formula": "Tl2ZnGeCl6", "space_group": "R-3", "property": "electric field gradients and quadrupole couplings", "method": {"name": "r²SCAN+rVV10", "program": "dft", "known_error": "In our tests on 74 crystals, 83 quadrupole couplings of various elements lay typically 10% from the measured ones, and within 25% four times in five, though small ones can be far off."}, "notes": ["The gradients are for atoms at rest. Vzz is the tensor's principal value of largest size. A coupling is the size of eQVzz/h, for the isotope's tabulated quadrupole moment Q (Stone, IAEA, INDC(NDS)-0833, 2021).", "Spin–orbit coupling is left out, which can move the gradients at and beside Tl. In our tests it moved some heavy elements' by next to nothing, and Bi's in Bi₂Se₃ by over half.", "We haven't compared a gradient at Tl with measurement, so the known error doesn't cover it.", "The remaining notes are on the crystal's structure and ground state.", "Without spin–orbit coupling, the gap in r²SCAN+rVV10 of a halide of Tl or Pb is typically about 10% too narrow."], "structure": {"cell": {"a": 7.131, "c": 17.129}, "sites": [["Tl", "6c", 0, 0, 0.2485], ["Zn", "3a", 0, 0, 0], ["Ge", "3b", 0, 0, 0.5], ["Cl", "18f", 0.013, 0.4598, 0.748]], "relaxed_in": "r²SCAN+rVV10", "starting_structure": "a calculated one from the Alexandria database"}, "values": {"sites": {"Tl": {"Vzz_1e21_V_per_m2": 3.45, "asymmetry": 0.0}, "Zn": {"Vzz_1e21_V_per_m2": 0.19, "asymmetry": 0.0, "isotope": "67Zn", "quadrupole_coupling_size_MHz": 0.561, "highest_NQR_line_MHz": 0.168}, "Ge": {"Vzz_1e21_V_per_m2": 0.4, "asymmetry": 0.0, "isotope": "73Ge", "quadrupole_coupling_size_MHz": 1.87, "highest_NQR_line_MHz": 0.312}, "Cl": {"Vzz_1e21_V_per_m2": 11.8, "asymmetry": 0.03, "Vzz_axis": "along its bonds to Ge and Zn", "isotope": "35Cl", "quadrupole_coupling_size_MHz": 23.4, "highest_NQR_line_MHz": 11.7}}}, "ground_state": {"method": "r²SCAN+rVV10", "program": "dft", "energy_above_hull_meV_per_atom": 45, "magnetic_order": "none"}, "notes_on_the_results": {"notes": ["Among the atoms of Cl, Vzz lies along 3 different directions.", "By Löwdin's projections, Cl's p orbital along the axis of Vzz holds 1.72 electrons, and the two across it 1.89 each on average. These counts move charge from anions to cations, so they compare only between sites with like neighbours, and to about 0.03 electron. In our tests an imbalance of under 0.2 electron followed the gradient poorly.", "The remaining notes are on the crystal's structure and ground state.", "The crystal's relaxation began in space group R3 with 10 atoms in the primitive cell, and ended within 0.03 Å of the higher symmetry of space group R-3."]}, "run_times": {"this_property": ["r²SCAN+rVV10 single point with electric field gradients (10 atoms, 162 k-points): 49 s on 4 vCPUs (Intel Xeon).", "r²SCAN+rVV10 single point (10 atoms, 162 k-points): 57 s on 4 vCPUs (Intel Xeon).", "Together these used 7.1 vCPU-minutes."]}}